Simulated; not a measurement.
{"formula": "MoCoB", "space_group": "Pnma", "property": "surface energy and work function", "of": {"face": "(1 0 0)", "terminations": ["half a plane of Mo, with Mo at 0.31 Å beneath it as cut", "half a plane of Mo, with Co at 0.66 Å beneath it as cut"]}, "method": {"name": "r²SCAN on a slab", "program": "dft", "known_error": "In our r²SCAN tests, work functions were 0.2 eV too low on average and up to 0.7 (37 faces of 16 crystals), and five elements' mean surface energies within 21% of measurement; compounds' are untested."}, "notes": ["The slab has no spin, so any moment that Co would take up at the face is left out.", "The surface stress is rough: in our test on one face of a metal, it went from 0.8 to 1.9 N/m with the mesh and the thickness.", "The cut leaves half of one plane on each side, and a face that ends in a whole plane can have very different values.", "The cut breaks 28.4 Mo–Co (2.58 to 2.67 Å), 21.3 Mo–B (2.37 to 2.41 Å), 14.2 Mo–Mo (2.81 to 3.02 Å), 9.5 Co–B (2.16 Å) and 9.5 Co–Co (2.42 Å) bonds per nm², for the two new faces together.", "The slab's two sides differ, so its energy and stress are their means, and any pair of numbers is in the order of the terminations.", "The slab is bare and stoichiometric. A learned potential (PET-OMat) chose its cut and starting positions, from which r²SCAN relaxed it, with its middle held. A reconstruction may have been missed, and no other thickness was tried.", "The remaining notes are on the crystal's structure and ground state.", "r²SCAN puts the magnetic metals Cr, Fe and Co too low in energy beside many of their compounds, so one that has been made can seem unstable, most of all where that element is among its competing phases."], "structure": {"cell": {"a": 5.708, "b": 3.223, "c": 6.565}, "sites": [["Mo", "4c", 0.027, 0.25, 0.174], ["Co", "4c", 0.143, 0.25, 0.5577], ["B", "4c", 0.2732, 0.25, 0.8755]], "relaxed_in": "r²SCAN", "starting_structure": "a measured one from the Crystallography Open Database", "slab": {"atoms": 48, "thickness_A": 11.4, "surface_cell": {"a": 3.22, "b": 13.13, "gamma": 90.0}}}, "values": {"mean_surface_energy_J_per_m2": 4.04, "work_function_eV": [4.01, 3.91], "mean_tensile_surface_stress_averaged_over_directions_N_per_m": 3.1, "outer_atoms_move_out_from_slab_middle_A": [{"Mo": -0.11}, {"Mo": -0.19}]}, "ground_state": {"method": "r²SCAN", "program": "dft", "energy_above_hull_meV_per_atom": 5, "magnetic_order": "none"}, "notes_on_the_results": {"notes": ["Another cut of this face gives 3.86 J/m², as the mean of its two sides."]}, "run_times": {"this_property": ["The learned potential PET-OMat, first guess at the structure, which DFT may not use (12 atoms): 12 s on 4 vCPUs (AMD EPYC).", "The learned potential PET-OMat, screening and relaxations of candidate slabs, 3 runs (at most 112 atoms): from 47 s (1 face) to 2.2 min (13 faces) on 16 vCPUs, summing to 3.9 min.", "r²SCAN relaxation in a fixed cell (60 atoms, 30 k-points, cell with vacuum, 6 steps): 5 s on one H100 GPU.", "r²SCAN relaxation in a fixed cell (24 atoms, 84 k-points, cell with vacuum, 5 steps): 20 s on 16 vCPUs (AMD EPYC).", "r²SCAN single point (60 atoms, 63 k-points, cell with vacuum): 4 s on one H100 GPU.", "r²SCAN single point, 2 runs (12 atoms): 35 s (1,700 k-points) and 4.6 min (1,953 k-points) on 4 vCPUs.", "r²SCAN single point (24 atoms, 170 k-points, cell with vacuum): 29 s on 16 vCPUs (AMD EPYC).", "r²SCAN relaxation in a fixed cell, 2 runs (cell with vacuum, 6 steps): 39 s (24 atoms, 72 k-points) and 90 s (48 atoms, 36 k-points) on 16 vCPUs (AMD EPYC).", "r²SCAN single point, 4 runs: from 16 s (12 atoms, 1,836 k-points) to 90 s (48 atoms, 85 k-points, cell with vacuum) on 16 vCPUs (AMD EPYC), summing to 2.9 min.", "Together these used 3.0 vCPU-hours and 8 s of an H100.", "These runs were for 4 cuts of its faces together."]}}